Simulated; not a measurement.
{"formula": "Ag2PdBr2Cl2", "space_group": "Cmce", "property": "spin–orbit splittings at the band edges", "method": {"name": "r²SCAN with spin–orbit coupling", "program": "dft", "known_error": "In our tests on 11 semiconductors with no atom heavier than tellurium, r²SCAN's split-off energies were typically 5% under the measured ones (in Carrier and Wei, arXiv:cond-mat/0403409), while its gaps are usually too narrow, and its spin splittings have had only one test against measurement (Sakano et al., arXiv:1205.3005)."}, "notes": ["The bands, and so the gap, were made self-consistent with spin–orbit coupling, with no atom moved.", "The crystal has an inversion, which with time reversal keeps every level twofold, so no band's spins are split.", "Coordinates of k are in the reciprocal axes of the conventional cell.", "The remaining notes are on the crystal's structure and ground state.", "r²SCAN+rVV10 puts Cu's and Ag's filled d levels too high, so such a compound's gap is typically 1 to 2 eV too narrow, and can close."], "values": {"r²SCAN_gap_without_the_coupling_eV": 0.9, "r²SCAN_gap_with_the_coupling_eV": 0.86, "valence_top_at": "Γ", "conduction_bottom_at": "near k = (0, 0.58, 0)", "valence_spin_splitting_meV": 0, "valence_spin_splitting_coefficient_α_eV_Å": 0, "conduction_spin_splitting_meV": 0, "conduction_spin_splitting_coefficient_α_eV_Å": 0}, "structure": {"cell": {"a": 10.129, "b": 8.194, "c": 8.259}, "sites": [["Ag", "8e", 0.25, 0.2302, 0.25], ["Pd", "4a", 0, 0, 0], ["Br", "8d", 0.2422, 0, 0], ["Cl", "8f", 0, 0.193, 0.7951]], "relaxed_in": "r²SCAN+rVV10", "starting_structure": "a calculated one, made by putting other elements into a structure from the Materials Project or the Crystallography Open Database and relaxing it with the learned potential PET-OMat"}, "ground_state": {"method": "r²SCAN+rVV10", "program": "dft", "energy_above_hull_meV_per_atom": 18, "magnetic_order": "none"}, "notes_on_the_results": {"notes": ["Without the coupling, neither edge is a threefold level that lies clear of the other bands, so no split-off energy is given."]}, "run_times": {"this_property": ["r²SCAN single point, 2 runs (14 atoms): 18 s (32 k-points) and 27 s (128 k-points) on 4 vCPUs (Intel Xeon).", "r²SCAN single point with band energies (14 atoms, 60 k-points, bands at 79 k-points): 11 s on 16 vCPUs (AMD EPYC).", "r²SCAN single point with band energies, 2 runs (14 atoms, 60 k-points): 18 s (bands at 17 k-points) and 30 s (bands at 32 k-points) on 4 vCPUs (Intel Xeon).", "r²SCAN+SOC single point with band energies (14 atoms, 48 k-points, with a search for the band edges over many further k-points): 25 s on 16 vCPUs (Intel Xeon).", "Together these used 16 vCPU-minutes."]}}